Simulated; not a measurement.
{"formula": "La2Mo2O9", "space_group": "P1", "property": "band gap", "method": {"name": "HSE06, without phonons or spin–orbit coupling, but for the values that name the coupling", "program": "dft"}, "notes": ["Coordinates of k are in the reciprocal axes of the conventional cell."], "structure": {"cell": {"a": 7.177, "b": 7.218, "c": 7.234, "alpha": 92.16, "beta": 91.44, "gamma": 90.25}, "sites": [["La", "1a", 0, 0, 0], ["La", "1a", 0.1788, 0.3116, 0.5004], ["La", "1a", 0.5089, 0.7889, 0.7454], ["La", "1a", 0.7367, 0.5184, 0.1749], ["Mo", "1a", 0.1838, 0.4555, 0.9768], ["Mo", "1a", 0.54, 0.9807, 0.1941], ["Mo", "1a", 0.6447, 0.3268, 0.638], ["Mo", "1a", 0.986, 0.8391, 0.5221], ["O", "1a", 0.0073, 0.9789, 0.3311], ["O", "1a", 0.0354, 0.6508, 0.0186], ["O", "1a", 0.057, 0.3222, 0.1623], ["O", "1a", 0.1034, 0.249, 0.8216], ["O", "1a", 0.1936, 0.8891, 0.6456], ["O", "1a", 0.2786, 0.5353, 0.7508], ["O", "1a", 0.3507, 0.9228, 0.0248], ["O", "1a", 0.3937, 0.1151, 0.3419], ["O", "1a", 0.3989, 0.4774, 0.0993], ["O", "1a", 0.5012, 0.1459, 0.7082], ["O", "1a", 0.5233, 0.4684, 0.4791], ["O", "1a", 0.6243, 0.8214, 0.3707], ["O", "1a", 0.6901, 0.8085, 0.0246], ["O", "1a", 0.6962, 0.1609, 0.1262], ["O", "1a", 0.7061, 0.4787, 0.8285], ["O", "1a", 0.8261, 0.9038, 0.697], ["O", "1a", 0.8424, 0.2508, 0.5217], ["O", "1a", 0.974, 0.6017, 0.4476]], "relaxed_in": "r²SCAN", "starting_structure": "a calculated one from the Alexandria database"}, "values": {"band_gap_eV": 4.47, "gap_type": "indirect", "valence_top_at": "zone-boundary point k = (0, 0.5, 0)", "conduction_bottom_at": "zone-boundary point k = (0.5, 0.5, −0.5)", "least_direct_gap_eV": 4.52, "least_direct_gap_at": "zone-boundary point k = (0, 0.5, 0)", "band_gap_with_spin_orbit_eV": 4.46}, "ground_state": {"method": "r²SCAN", "program": "dft", "energy_above_hull_meV_per_atom": 22, "band_gap_eV": 3.41, "magnetic_order": "none"}, "notes_on_the_results": {"notes": ["The gap with spin–orbit coupling is HSE06's, less the 0.01 eV that the coupling takes from the gap in r²SCAN on this structure.", "The remaining notes are on the crystal's structure and ground state.", "Another structure of this formula, one built by analogy in space group P-1, lies 22 meV per atom below the crystal."], "on_the_method": {"known_error": "In our tests on 35 oxides of early transition metals to which it gave over 4 eV, HSE06's gap was always wider than the measured one, mostly an edge of absorption, by 1.0 eV on average."}}, "run_times": {"this_property": ["HSE06 single point (26 atoms, 16 k-points): 33 s on 16 vCPUs (AMD EPYC).", "r²SCAN+SOC single point with band energies (26 atoms, 36 k-points, with a search for the band edges over many further k-points): 2.8 min on 16 vCPUs (AMD EPYC).", "Together these used 54 vCPU-minutes.", "Of these, the runs added for a study of the band edges with spin–orbit coupling (methods run: r²SCAN+SOC) used 45 vCPU-minutes.", "A calculation may also rest on runs that weren't added for it."]}}